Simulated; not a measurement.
{"formula": "C6H16N2O10Te2V2", "space_group": "P-1", "property": "relaxed structure and formation energy", "method": {"name": "r²SCAN+rVV10", "program": "dft", "known_error": "On molecular and organic crystals with hydrogen in our tests, none with a Hubbard U, it put 14 formation energies 0.1 eV per atom below their measured enthalpies, and made volumes 5% too small, on average. Its competing phases and elements may have used one too. Put on one zero, their energies agreed within 0.13 meV per atom in nine of ten, but about one magnetic run in fifty ended in another state."}, "notes": ["The values with spin–orbit coupling rest on a further run, with no atom moved. All the others leave it out.", "The hull is built from a list of measured and predicted phases of these elements, in the same method. Most of those were relaxed by a learned potential and then loosely by DFT, which in a few left the potential's cell as it was.", "In our tests the cohesive energies of 22 transition metals missed by 0.4 eV per atom on average, and a compound carries its elements' errors in proportion.", "The formation energy leaves out zero-point energy, which matters with so much hydrogen, and in our tests those of compounds rich in N–H bonds lay 0.06 to 0.19 eV per atom below their measured enthalpies.", "An organic compound can lie far above the hull and still keep, since its bonds change only over high barriers.", "The groups are judged by their atoms' distances, and leave out bonds to metals.", "A label such as H1 counts that element's sites, in the structure's order.", "Our list of phases has no other structure of this formula, so none was compared.", "The gap in r²SCAN+rVV10 is typically 20 to 30% too narrow, by our tests."], "values": {"formation_energy_eV_per_atom": -0.838, "energy_above_hull_meV_per_atom": 161, "cohesive_energy_eV_per_atom": 4.43, "band_gap_eV": 3.28, "gap_is_direct": true, "least_direct_gap_eV": 3.28, "density_g_per_cm3": 2.82, "volume_Å3_per_atom": 9.83, "magnetic_order": "none", "formation_energy_with_spin_orbit_eV_per_atom": -0.835, "band_gap_with_spin_orbit_eV": 3.27, "least_direct_gap_with_spin_orbit_eV": 3.27, "covalent_groups_of_non_metals_per_formula_unit": {"C6H16N2": 1, "TeO4": 2}, "dimensions_of_bonding": 1, "is_polar": false, "nearest_neighbours_Å": {"N–H": 1.04, "H–C": 1.09, "H–O": 1.61, "V–O": 1.61, "O–Te": 1.82}, "neighbours": {"N": "2 H at 1.04 and 1.06 Å (106° apart) and 2 C at 1.49 and 1.50 Å (C–N–C 113°)", "H1, H2, H3, H4, H6 and H8": "1 C at 1.09 Å", "H5": "1 N at 1.04 Å, facing 1 O at 1.86 Å (N–H···O 156°)", "H7": "1 N at 1.06 Å, facing 1 O at 1.61 Å (N–H···O 174°)", "V": "4 O at 1.61 to 1.80 Å [VO₄ tetrahedron, uneven bonds, angles 106 to 113°]", "C1": "2 H at 1.09 Å (110° apart), 1 N at 1.49 Å and 1 C at 1.52 Å (N–C–C 112°)", "C2": "1 H at 1.09 Å, 1 N at 1.50 Å and 2 C at 1.52 Å", "C3": "3 H at 1.09 Å and 1 C at 1.52 Å", "O1, O3 and O4": "1 V at 1.71 to 1.80 Å and 1 Te at 1.95 to 2.15 Å (V–O–Te 122 to 149°)", "O2": "1 V at 1.61 Å", "O5": "1 H at 1.61 Å (bonded to another atom) and 1 Te at 1.82 Å", "Te": "4 O at 1.82 to 2.15 Å"}, "shortest_distances_of_other_pairs_Å": {"V–V": 3.95}, "lowest_mixture_of_other_formulas": [{"formula": "(NH4)2CO3·H2O", "space_group": "Pnma", "share_of_atoms": 0.298, "formation_energy_eV_per_atom": -0.855, "structure_is_from": "OQMD"}, {"formula": "H2O", "space_group": "R-3", "share_of_atoms": 0.21, "formation_energy_eV_per_atom": -1.067, "structure_is_from": "the Materials Project"}, {"formula": "V3O5(OH)", "space_group": "P2_1/c", "share_of_atoms": 0.175, "formation_energy_eV_per_atom": -2.485, "structure_is_by_analogy": true}, {"formula": "C", "share_of_atoms": 0.14}, {"formula": "NH3·H2O", "space_group": "Pbca", "share_of_atoms": 0.123, "formation_energy_eV_per_atom": -0.675}, {"formula": "Te", "share_of_atoms": 0.053}], "energy_above_that_mixture_meV_per_atom": 161}, "measured": ["Measured at 100 K: a = 6.749 Å, b = 7.157 Å, c = 8.687 Å, α = 69.82°, β = 80.02° and γ = 85.52° (Smith et al., Crystal Growth & Design, 2011; COD 4501174). The relaxed volume is 3.7% smaller. In the measured cell, the relaxed fractional coordinates put every atom but H within 0.18 Å of its measured place, and every H within 0.23 Å. A measured place of H is often rough, above all where it was found with X-rays, which hardly see H and put it too near the atom that it is bonded to. One Te atom's 3 nearest O in the measured crystal lie at a mean of 1.91 Å, and in the relaxed one the same atoms lie at a mean of 1.95 Å. Either the calculation or the measurement may be at fault, since published coordinates are often much less sure than the cell.", "Measured: volume 10.21 Å³/atom (100 K, diffraction)."], "structure": {"cell": {"a": 6.69, "b": 6.973, "c": 8.59, "alpha": 70.92, "beta": 80.55, "gamma": 86.06}, "sites": [["N", "2i", 0.2131, 0.037, 0.4727], ["H", "2i", 0.0387, 0.2821, 0.3457], ["H", "2i", 0.1087, 0.9535, 0.2893], ["H", "2i", 0.1233, 0.3076, 0.5238], ["H", "2i", 0.2481, 0.6037, 0.3697], ["H", "2i", 0.2626, 0.9691, 0.5875], ["H", "2i", 0.3252, 0.6332, 0.5489], ["H", "2i", 0.3443, 0.0983, 0.3878], ["H", "2i", 0.4393, 0.7787, 0.3453], ["V", "2i", 0.1576, 0.2812, 0.935], ["C", "2i", 0.0616, 0.2033, 0.4742], ["C", "2i", 0.1368, 0.8769, 0.417], ["C", "2i", 0.2982, 0.7122, 0.4215], ["O", "2i", 0.0567, 0.7932, 0.9031], ["O", "2i", 0.067, 0.3748, 0.7625], ["O", "2i", 0.3083, 0.0722, 0.9384], ["O", "2i", 0.3054, 0.454, 0.9726], ["O", "2i", 0.4434, 0.8303, 0.7306], ["Te", "2i", 0.3345, 0.7586, 0.9498]], "relaxed_in": "r²SCAN+rVV10", "before_relaxation": {"source": "a measured one from the Crystallography Open Database", "space_group": "P-1", "cell": {"a": 6.749, "b": 7.157, "c": 8.687, "alpha": 69.82, "beta": 80.02, "gamma": 85.52}, "sites": [["N", "2i", 0.2128, 0.0333, 0.4705], ["H", "2i", 0.0382, 0.2678, 0.366], ["H", "2i", 0.1109, 0.9495, 0.3002], ["H", "2i", 0.1198, 0.2884, 0.5184], ["H", "2i", 0.2411, 0.6269, 0.3751], ["H", "2i", 0.2466, 0.9678, 0.5783], ["H", "2i", 0.3202, 0.6494, 0.5233], ["H", "2i", 0.3302, 0.0892, 0.3956], ["H", "2i", 0.4097, 0.773, 0.3402], ["V", "2i", 0.1595, 0.2845, 0.9353], ["C", "2i", 0.0638, 0.1982, 0.477], ["C", "2i", 0.133, 0.8823, 0.4125], ["C", "2i", 0.293, 0.7191, 0.4135], ["O", "2i", 0.0594, 0.7805, 0.9023], ["O", "2i", 0.0741, 0.3789, 0.7607], ["O", "2i", 0.2984, 0.0816, 0.9409], ["O", "2i", 0.3178, 0.4524, 0.9731], ["O", "2i", 0.4423, 0.8244, 0.7281], ["Te", "2i", 0.3329, 0.7365, 0.9465]]}}, "notes_on_the_results": {"notes": ["DFT reaches this structure both by itself and after a learned potential has taken the relaxation's first steps. No distortion of lower symmetry was looked for, except any that an order of spins or orbitals brings, so the crystal may be unstable against one.", "Through its 4 O, V shares corners with 3 Te. Through its 4 O, Te shares corners with 3 V. That count leaves out N and C.", "The strongest bonds, judged by their lengths, form chains and separate C₆H₁₆N₂ groups, and the shortest contact between those is H–O at 1.61 Å. Between atoms other than H it is N–O at 2.67 Å.", "The formation energy is relative to N₂ molecules, H₂ molecules, bcc V, graphite, O₂ molecules and trigonal Te.", "The relaxed crystal is itself among the listed phases, and the Materials Project or the COD lists a sample in its space group.", "No moments survive from a start with parallel spins.", "The band gap is direct, at the zone-boundary point k = (0.5, 0, 0). The conduction bands are as low at the zone-boundary point k = (0.5, 0, 0.5), to within 0.01 eV. Here k is in the reciprocal axes of the conventional cell."]}, "run_times": {"relaxation_and_ground_state": ["The learned potential PET-OMat, first guess at the structure, which DFT may not use (38 atoms): 22 s on 4 vCPUs (AMD EPYC).", "r²SCAN+rVV10 single point, 3 runs (38 atoms): from 7 s (18 k-points) to 16 s (32 k-points, spin-polarised) on 16 vCPUs (AMD EPYC), summing to 34 s.", "r²SCAN+rVV10 relaxation, 5 runs (38 atoms): from 12 s (32 k-points, 2 steps) to 36 s (32 k-points, 14 steps) on 16 vCPUs (AMD EPYC), summing to 98 s.", "r²SCAN+rVV10 single point with band energies, 2 runs (38 atoms, 32 k-points): 14 s (bands at 45 k-points) and 35 s (bands at 106 k-points) on 16 vCPUs.", "r²SCAN+rVV10+SOC single point with band energies (38 atoms, 18 k-points, bands at 15 k-points): 20 s on 16 vCPUs (AMD EPYC).", "Together these used 55 vCPU-minutes."]}}